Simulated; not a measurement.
{"formula": "SrAgSbSe3", "space_group": "P2_1/m", "property": "effective masses", "method": {"name": "r²SCAN+rVV10 without spin–orbit coupling or phonons, as the bare bands' conductivity masses, averaged over each edge's carriers at 300 K", "program": "The DFT code and BoltzTraP2 26.3.1", "known_error": "In our tests against HSE06 with spin–orbit coupling, r²SCAN's mean masses were 8% off for the electrons of 12 semiconductors and 13% off for the holes of nine, which were mostly too light."}, "notes": ["A carrier's mass is the harmonic mean over directions.", "The distance to the next band is the least at one k-point, among the states within 0.1 eV of the edge.", "Spin–orbit coupling on its heavy atoms can change the masses markedly.", "Values are capped at 50 mₑ. A heavier mass is only rough, and the interpolation's noise can make it far too light.", "Coordinates of k are in the reciprocal axes of the conventional cell.", "The remaining notes are on the crystal's structure and ground state.", "r²SCAN+rVV10 puts Cu's and Ag's filled d levels too high, so such a compound's gap is typically 0.6 to 1.1 eV too narrow, and can close."], "values": {"electron_mass_mₑ": 0.28, "electron_masses_by_direction_mₑ": {"along b": 0.13, "at 5° from a": 0.34, "at 5° from the normal to the ab plane": 7.0}, "electron_density_of_states_mass_mₑ": 0.59, "effective_density_of_conduction_states_at_300_K_per_cm3": 1.1e+19, "conduction_bottom_at": "zone-boundary point k = (0.5, 0, −0.5)", "distance_to_the_next_conduction_band_eV": 0.68, "hole_mass_mₑ": 1.1, "hole_masses_by_direction_mₑ": {"along b": 0.44, "along a": 3.2, "normal to the ab plane": "over 50"}, "hole_density_of_states_mass_mₑ": 2.8, "effective_density_of_valence_states_at_300_K_per_cm3": 1.2e+20, "valence_top_at": "Γ", "distance_to_the_next_valence_band_eV": 0.08}, "structure": {"cell": {"a": 8.382, "b": 4.177, "c": 9.255, "beta": 104.38}, "sites": [["Ag", "2e", 0.0869, 0.25, 0.0869], ["Sr", "2e", 0.1999, 0.25, 0.7532], ["Sb", "2e", 0.6779, 0.25, 0.6513], ["Se", "2e", 0.0975, 0.25, 0.3834], ["Se", "2e", 0.5631, 0.25, 0.3448], ["Se", "2e", 0.7409, 0.25, 0.9867]], "relaxed_in": "r²SCAN+rVV10", "starting_structure": "a calculated one from the Alexandria database"}, "ground_state": {"method": "r²SCAN+rVV10", "program": "dft", "energy_above_hull_meV_per_atom": 56, "magnetic_order": "none"}, "notes_on_the_results": {"notes": ["Holes, whose edge lies at Γ: 0.44 mₑ along b, 3.21 along a and 58 normal to the ab plane, with a harmonic mean of 1.15. Their density-of-states mass, with all bands and valleys, is 2.83 mₑ. At the edge's own wavevector, the next band lies 0.37 eV lower. Among the states within 0.1 eV of the edge, that vertical distance falls to about 0.08 eV."]}, "run_times": {"this_property": ["r²SCAN+rVV10 single point with band energies, 6 runs (12 atoms, 72 k-points): from 11 s (bands at 52 k-points) to 25 s (bands at 320 k-points) on 16 vCPUs (AMD EPYC), summing to 2.0 min.", "BoltzTraP2, band interpolation and Boltzmann transport (12 atoms, 4 bands, 735 irreducible k-points): 26 s on 4 vCPUs (AMD EPYC).", "Together these used 34 vCPU-minutes."]}}